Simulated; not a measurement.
{"film": "amorphous In–Zn oxide (In:Zn = 1:2)", "defect": "one added H", "method": "Plane-wave PAW DFT in VASP 6.6.1, with the potentials In_d, Ga_d_GW, Zn, O and H, at 450 eV, in a periodic amorphous cell of about 72 metal atoms, made self-consistent at the one k-point (¼, ¼, ¼). Each run begins with a rough one in PBEsol, which in a charged cell gives a BRMIX warning, as it starts from neutral atoms. Every run is a single point at a structure that r²SCAN relaxed in our DFT code, in a cell that a learned potential had quenched. A defect's structure is a minimum from a search about one site. It needn't be the lowest there, nor its charge the stable one. The cell has one defect for about 100 O, and a uniform background cancels any charge. Its O are matched to the perfect film's by the least movement, which also names any vacant site, and a distance from the defect is from the nearest of that site and its H. r²SCAN and LAK are meta-GGAs, and HSE06 is a screened hybrid. A shift is a core electron's binding energy, as XPS sees it, less its element's mean in the perfect cell. An initial-state shift has no hole, and is that of the depth of r²SCAN's 1s level, for the metals too. A shift with the hole comes from the cost in total energy of taking an electron from one atom's O 1s, In 3d, Ga 2p or Zn 2p shell and out of the cell, while the valence electrons relax, without spin, and the atoms and the other core electrons are held. That cost less the 1s level's depth is set against its mean over eight O, or two atoms of that metal, drawn at random from the perfect cell, and the difference is added to the initial-state shift. A defect's cell is aligned with the perfect one on the levels of the half of the atoms that lie furthest from the defect. The atoms described are any hydroxyl's O, the nearest metal to any H on metal and, where electrons are trapped, the nearby metal or pair of metals whose spheres gain most s electrons in r²SCAN. Beside an H, those must also match the metals that hold the electrons in our DFT code. If that leaves no O or no metal, the most changed one is added, which is that within 4 Å whose 1s level the defect moves most, up or down. In, Ga and Zn count as bonded to O within 2.65, 2.35 and 2.5 Å, and to H within 2.45, 2.2 and 2.25, and H to O within 1.3.", "film's_making": "The film is modelled by 7 cubic, periodic and stoichiometric cells of 156 atoms, with no surface and no hydrogen of their own. A learned potential cooled each from a melt, at 10 K/ps from 1,900 to 700 K, at no pressure. 1 more of this film's cells was dropped for beginning to crystallise. r²SCAN relaxed the cells to zero pressure, though a cube keeps a shear stress of about 1 GPa, and aged them: it put a vacancy (neutral, and +2) or a proton at each O, or a hydride beside each metal atom, relaxed, undid that and relaxed again, and kept any form that was over 0.04 eV lower with no O–O or metal–metal bond. A wider search can still find lower ones. A sputtered or ALD film isn't made so, and its structure may differ.", "known_errors": "An initial-state shift can have the wrong sign beside a defect: in our first 450 or so defects, r²SCAN's hole added 0.4 to 1.0 eV at a hydroxyl, and took 0.3 to 1.0 eV from a metal with trapped electrons, 0.2 ± 0.1 from a hydride's metal and 0.1 ± 0.2 from an O beside a vacancy. Beside a charged defect that was alone, with no free carriers, the shifts would be roughly 0.2 eV higher for each positive charge and lower for each negative one, which can be 100% of them, and that isn't added. The few drawn atoms leave the zero of the shifts with a hole unsure by about 0.04 eV, or 8% of a shift of 0.5 eV. In five defects' cells, a cutoff of 600 eV or four k-points moved r²SCAN's shifts by at most 0.01 eV, or 2% of their mean size. Between gases, such shifts were within about 5% of those of PySCF with all electrons, though each metal had only two or three gases. No larger cell was tried, and no second code has repeated a film.", "lab_check": "Against hydroxyls' measured O 1s shifts in eight crystalline hydroxides and oxyhydroxides, r²SCAN's were 14% (0.16 eV) off on average, mostly too small, which passes our bar of 25%. LAK's and HSE06's were 12% off. In amorphous InGaZnO₄, ZnGa₂O₄ and ZnAl₂O₄, seven separations of O 1s from a metal's line, less the same in that metal's own oxide, were 92% (0.23 eV) off in r²SCAN, which misses that bar, though the sources themselves scatter by 0.1 to 0.3 eV. The shifts of metal–metal bonds in GaSe and InSe had the right sign and were 33% too small, but are too few for a test. No shift at a vacancy or a hydride was checked.", "series": "XPS shifts: added H atoms in amorphous In–Zn oxide (In:Zn = 1:2)", "cell": {"name": "cell 7, site 140", "atoms_with_no_defect": "In24 Zn48 O84", "side_Å": 12.44, "film's_density_g/cm³": 6.17}, "charge": "+1", "hydrogen_is": "a hydroxyl", "atoms_within_4_Å_of_the_defect_or_described_below,_by_their_numbers_in_this_cell,_xyz_in_Å": "H 156: 0.00 0.00 0.00; O 79: 0.93 -0.07 -0.24; O 138: -0.84 2.27 0.47; Zn 30: 1.47 -2.00 0.41; In 4: 1.15 0.42 -2.28; Zn 31: -1.71 -1.89 0.58; Zn 49: 1.32 2.22 0.44; O 85: -1.54 -0.51 2.18; O 105: -2.55 -0.66 -0.69; O 147: -1.02 0.73 -2.49; O 108: -0.19 -2.82 -0.22; O 141: 1.50 -1.29 2.21; In 7: -2.36 1.58 -0.88; In 22: -1.35 1.75 2.53; O 126: 1.71 2.49 -1.49; Zn 45: 1.90 0.59 2.75; Zn 68: -0.17 -2.73 -2.12; O 73: 2.94 1.35 1.28; Zn 62: -0.17 -1.62 3.09; Zn 35: -2.18 -0.92 -2.75; O 142: 0.60 -1.45 -3.39; O 88: 3.00 -1.04 -2.08; O 113: 0.64 1.96 3.37", "about_this_form": ["The film doesn't go back once this defect is undone, so its changes include a lasting rearrangement."], "atoms": [{"line": "O 1s of atom 79", "is": "a hydroxyl's O", "neighbours_(and_how_many_O_each_metal_has)": "In at 2.10 Å (6 O), Zn at 2.11 Å (4 O), Zn at 2.43 Å (5 O); H at 0.968 Å", "from_the_defect_Å": 0.97, "in_the_perfect_film": "Zn at 1.95 Å (4 O), Zn at 2.03 Å (4 O), In at 2.06 Å (6 O), Zn at 2.26 Å (5 O)", "moved_from_there_Å": 0.95, "initial-state_shift_in_r²SCAN_eV": 0.55, "of_which_the_change_from_the_perfect_film_eV": 0.88, "shift_with_the_hole_eV": {"r²SCAN": 1.37, "LAK": 1.5, "HSE06": 1.38}}, {"line": "Zn 2p of atom 62", "is": "the most changed metal within 4 Å", "neighbours": "O at 1.92, 1.94, 1.98 and 2.05 Å; nearest metal Zn at 2.96 Å", "from_the_defect_Å": 3.49, "in_the_perfect_film": "O at 1.90, 1.90, 2.01 and 2.11 Å; nearest metal Zn at 2.88 Å", "moved_from_there_Å": 0.1, "initial-state_shift_in_r²SCAN_eV": -0.19, "of_which_the_change_from_the_perfect_film_eV": -0.26, "shift_with_the_hole_eV": {"r²SCAN": -0.22, "LAK": -0.24, "HSE06": -0.24}}], "other_atoms_within_4_Å": {"columns": "the atom (and its neighbours), its distance from the defect in Å, its initial-state shift in r²SCAN, and the change in that from the perfect film, in eV", "rows": ["O 138 (In3Zn) 2.46 -0.07 -0.16", "Zn 30 (4 O) 2.52 -0.34 0.09", "In 4 (6 O) 2.58 0.07 0.03", "Zn 31 (4 O) 2.62 -0.20 -0.16", "Zn 49 (5 O) 2.62 -0.27 0.04", "O 85 (InZn3) 2.71 0.07 -0.20", "O 105 (In2Zn2) 2.72 -0.10 -0.21", "O 147 (In2Zn2) 2.78 0.12 -0.04", "O 108 (Zn4) 2.83 -0.22 -0.62", "O 141 (Zn4) 2.97 -0.12 -0.08", "In 7 (5 O) 2.98 0.45 -0.08", "In 22 (6 O) 3.36 -0.04 -0.04", "O 126 (In2Zn2) 3.37 0.07 0.11", "Zn 45 (4 O) 3.40 -0.29 0.14", "Zn 68 (4 O) 3.46 0.15 -0.18", "O 73 (InZn3) 3.48 -0.04 0.55", "Zn 35 (5 O) 3.63 0.15 -0.07", "O 142 (In2Zn2) 3.74 0.39 0.09", "O 88 (In2Zn2) 3.80 0.01 0.35", "O 113 (InZn3) 3.95 0.09 0.12"]}, "initial-state_shifts_in_r²SCAN_of_the_cell's_83_O_other_than_a_hydroxyl's": {"mean_change_from_the_perfect_film_of_the_11_within_4_Å_eV": -0.01, "greatest_eV": {"here": 0.45, "at_the_same_sites_in_the_perfect_film": 0.58}, "number_over_+0.8_eV": {"here": 0, "at_the_same_sites_in_the_perfect_film": 0}}, "rough_addition_to_the_shifts_beside_the_defect_if_it_were_alone,_with_no_background_or_free_carriers,_as_a_point_charge_in_the_film's_calculated_static_permittivity_eV": 0.19, "mean_seconds_for_one_hole_on_16_vCPUs,_with_the_last_two_starting_from_r²SCAN's_orbitals": {"the start in PBEsol": 192, "r²SCAN": 394, "LAK": 337, "HSE06": 1742}, "run_times": ["r²SCAN ground state, with core levels and field gradients, in VASP, 2 runs (156 to 157 atoms): 491 to 590 s each on 16 vCPUs (AMD EPYC, Intel Xeon).", "single points with a core hole in r²SCAN, then LAK, then HSE06, in VASP, 2 runs (157 atoms): 2,302 to 3,032 s each on 16 vCPUs (AMD EPYC, Intel Xeon).", "LAK ground state, with core levels and field gradients, in VASP (157 atoms): 960 s on 16 vCPUs (Intel Xeon).", "HSE06 ground state, with core levels and field gradients, in VASP (157 atoms): 3,112 s on 16 vCPUs (AMD EPYC)."]}